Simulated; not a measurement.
{"formula": "CsNiBr4", "space_group": "C2/m", "property": "magnetic ground state among collinear orders", "method": {"name": "r²SCAN+U+rVV10 (U = 2.4 eV on Ni)", "program": "dft", "known_error": "On oxides and halides with a U in our tests, it told rightly whether a magnet has a net moment or is an antiferromagnet in 158 of 184, missed measured ordered moments by 0.3 μB on average, and gave an order to 10 of 11 that really have none. Its competing phases and elements may have used any of our builds. Put on one zero, their energies agreed within 0.13 meV per atom in nine of ten, but about one magnetic run in fifty ended in another state."}, "notes": ["The moments are spins alone, and a site's is that within a sphere whose radius is about 0.4 of its atom's shortest bond.", "A label such as Br1 counts that element's sites, in the structure's order."], "caution": "Some of these results are doubtful; see the notes after them.", "values": {"magnetic_order": "antiferromagnetic", "kind_of_order_is_decided_in_this_method": false, "net_moment_μB_per_formula_unit": 0.0, "site_moments_μB": {"Ni": [1.41, -1.41], "Br1": [0.05, -0.05], "Br2": [0.07, -0.07], "Br3": [0.14, -0.14]}, "list_of_orders": [{"order": "the ground state's order (spins opposed in none of the Ni–Ni pairs at 3.58 Å, all at 4.57 Å and none at 7.04 Å)", "energy_meV_per_magnetic_atom": -2.5}, {"order": "parallel spins", "energy_meV_per_magnetic_atom": 0}, {"order": "spins opposed in none of the Ni–Ni pairs at 3.58 Å, all at 4.57 Å and half at 7.04 Å", "energy_meV_per_magnetic_atom": 0.8}, {"order": "spins opposed in none of the Ni–Ni pairs at 3.58 Å, none at 4.57 Å and half at 7.04 Å", "energy_meV_per_magnetic_atom": 4.0}, {"order": "spins opposed in all of the Ni–Ni pairs at 3.58 Å, all at 4.57 Å and none at 7.04 Å", "energy_meV_per_magnetic_atom": 52}]}, "structure": {"cell": {"a": 18.164, "b": 7.042, "c": 6.22, "beta": 106.82}, "sites": [["Cs", "4i", 0.1943, 0, 0.2109], ["Ni", "4i", 0.4254, 0, 0.1347], ["Br", "4g", 0, 0.2638, 0], ["Br", "4i", 0.3092, 0, 0.8111], ["Br", "8j", 0.111, 0.2549, 0.6516]], "relaxed_in": "r²SCAN+U+rVV10 (U = 2.4 eV on Ni)", "starting_structure": "a calculated one from the Alexandria database"}, "ground_state": {"method": "r²SCAN+U+rVV10", "program": "dft", "energy_above_hull_meV_per_atom": 157}, "notes_on_the_results": {"notes": ["By their coarse meshes of k-points, the list's energies can be several meV off.", "The crystal's relaxation moved far from the starting structure.", "The magnetic order is undecided, since the lowest states are too close to rank with confidence. One of them has a net moment of 1.0 μB per formula unit, and the values are for another. Spins are parallel out to 3.58 Å, and opposed in all of the Ni–Ni pairs at 4.57 Å and in all at 6.22 Å. The spins form (001) layers 1.6 to 4.3 Å apart, two up and two down.", "This is the lowest state found from 19 collinear starts. The list's distances and energies, per Ni, are from rougher runs with fewer k-points, on the structure relaxed from parallel spins. With the full k-points, and relaxed only where that promised a gain, this state lies 1.4 meV per Ni below parallel spins. Relaxing this order promised next to no gain, so its structure is the one to which the parallel start relaxed. The list leaves out further states, from +19.2 up.", "The electrons with a U may settle in several states, and this is the lowest that a search found in this cell.", "The crystal comes out as a metal with its U, which suits insulators: a U favours moments, and an order of charges or orbitals that would open a gap can be missed."]}}